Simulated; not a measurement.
{"formula": "La3FeC4", "space_group": "C2/m", "property": "orbital make-up of the electronic states", "method": {"name": "r²SCAN, with Löwdin's projections of the states", "program": "our DFT code", "known_error": "In our tests on 61 crystals, our DFT code and VASP agreed within 0.05 eV on a centre and 1 point on a share nine times in ten, but another choice of orbitals often changes a share by 10 to 60% of itself, and typically moves a centre by 0.1 eV, or by 0.3 for an early metal's d and 0.7 for a metal's p."}, "notes": ["Our DFT code projects the states on free atoms' orbitals, made orthogonal by Löwdin's method, and our own script averages over energy, so counts and shares are approximate.", "A shell's centre is the mean energy of the middle 80% of its filled states, over all its element's atoms, and its marks are the means around their 10% and 90% points. Its count includes its share of the bonds, so a formally empty shell has one too.", "Energies are from the Fermi level, and states are counted down to −12 eV, or −17 for La 5d and C 2p. A shell may have gaps between its marks, so its centre is a mean and needn't be a level. Weight in a distant band can pull a mark far out, and the centre too.", "Densities of states are of both spins, and are converged to about 5%, except beside narrow peaks and in dips. Those at the Fermi level are averaged over about 0.1 eV, so beside a steep edge they take in its tail.", "The rest of the states lies in shells that aren't named, such as most elements' outer s, or in no orbital, as between the atoms. Most metals' empty p shells aren't projected on, so their neighbours' counts and shares take in part of that weight.", "The d shell of La is wide enough to take in part of the neighbours' states, so its weight in the filled states and at the Fermi level can be too high.", "The f shell of La is empty in the free atom, so its count is mixed in from other states, and its weight in the filled states and at the Fermi level depends much on the projection.", "The remaining notes are on the crystal's structure and ground state.", "r²SCAN puts the magnetic metals Cr, Fe and Co too low in energy beside many of their compounds, so one that has been made can seem unstable, most of all where that element is among its competing phases.", "r²SCAN can give a metal moments that are too large, or that the real one lacks, and can choose the wrong order."], "caution": "The crystal's structure or ground state is in some doubt; see the notes after the results.", "values": {"filled_shells": {"La 5d": {"electrons_per_atom": 2.0, "centre_eV": -2.56, "lower_mark_eV": -7.3, "upper_mark_eV": -0.4}, "La 4f": {"electrons_per_atom": 0.2, "centre_eV": -1.97, "lower_mark_eV": -5.4, "upper_mark_eV": -0.3}, "Fe 3d": {"electrons_per_atom": 6.8, "centre_eV": -1.9, "lower_mark_eV": -4.4, "upper_mark_eV": -0.7}, "C 2p": {"electrons_per_atom": 3.1, "centre_eV": -4.58, "lower_mark_eV": -9.6, "upper_mark_eV": -1.7}}, "states_at_the_fermi_level_per_eV_per_atom": 0.31, "mean_states_per_eV_per_atom_in_ranges_from_the_fermi_level": {"−1.5 to 0 eV": 0.52, "−0.3 to 0 eV": 0.36, "0 to 0.3 eV": 0.29, "0 to 1.5 eV": 0.55}, "shares_at_the_fermi_level_percent": {"La 5d": 51, "C 2p": 17, "Fe 3d": 16, "La 4f": 8, "the rest": 7}, "states_at_the_fermi_level_per_eV_per_atom_of_its_element": {"La 5d": 0.42, "La 4f": 0.068, "Fe 3d": 0.4, "C 2p": 0.11}}, "structure": {"cell": {"a": 16.426, "b": 3.794, "c": 4.501, "beta": 99.48}, "sites": [["La", "2a", 0, 0, 0], ["La", "4i", 0.1742, 0, 0.7122], ["Fe", "2d", 0, 0.5, 0.5], ["C", "4i", 0.3352, 0, 0.7753], ["C", "4i", 0.4049, 0, 0.6582]], "relaxed_in": "r²SCAN", "starting_structure": "a calculated one from the Open Quantum Materials Database"}, "ground_state": {"method": "r²SCAN", "program": "our DFT code", "energy_above_hull_meV_per_atom": 38, "magnetic_order": "ferromagnetic", "kind_of_order_is_decided_in_this_method": false}, "notes_on_the_results": {"notes": ["Within 1.5 eV of the Fermi level the density of states, per eV and atom and averaged over about 0.1 eV, is highest (0.90) at the upper end of that range. Within 1.5 eV of the Fermi level it is lowest (0.28) at +0.15 eV.", "The remaining notes are on the crystal's structure and ground state.", "The crystal's relaxation began in space group P-1 with 8 atoms in the primitive cell, and ended within 0.03 Å of the higher symmetry of space group C2/m.", "The magnetic order is undecided, since the lowest states are too close to rank with confidence."]}, "run_times": {"this_property": ["Our DFT code, r²SCAN single point with density of states (8 atoms, 400 k-points, 2,160-point k-mesh for the density of states, spin-polarised): 1.8 min on 16 vCPUs (AMD EPYC)."]}}